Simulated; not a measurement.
{"formula": "Rb2HoGaI6", "space_group": "R-3", "property": "refractive index and optical absorption", "method": {"name": "r²SCAN+rVV10 by independent particles, moved to HSE06's gap, without excitons, local fields, phonons or spin–orbit coupling", "program": "our DFT code", "known_error": "We have no test with 4f electrons held in the core, and in our tests on 54 other crystals with direct gaps over 1.2 eV, it missed the refractive index measured below the gap by 3% on average."}, "notes": ["The 4f electrons of Ho are held in the core, so every transition from or to them is missing, and the real crystal can absorb light below these onsets.", "The onsets share the error of HSE06's gap. In our tests on six semiconductors with 4f electrons in the core, HSE06's gap was narrower than the measured one, mostly an edge of absorption, by 0.35 eV on average and by up to 0.6.", "Coordinates of k are in the reciprocal axes of the conventional cell.", "The remaining notes are on the crystal's structure and ground state.", "Ho is calculated as trivalent, with its 4f electrons held in the core, so their moment and levels are left out. Its PAW file is pslibrary's, regenerated with an added f projector that was set by agreement with VASP.", "The gap in r²SCAN+rVV10 is usually too narrow, but the 4f levels that are left out, above all Pr's and Tb's, can really lie inside a wide gap, and make the real one narrower still.", "With spin–orbit coupling a gap in r²SCAN+rVV10 is usually too narrow, so it needn't be nearer the real one than the gap without.", "The ground state's values with spin–orbit coupling are our DFT code's without it, plus the changes that VASP finds in r²SCAN, since our DFT code can't add it with our PAW files that hold 4f electrons in the core."], "caution": "Some of these results are doubtful; see the notes after them.", "values": {"refractive_index_at_long_wavelengths": 2.05, "electronic_permittivity": 4.19, "refractive_index_at_589_nm": 2.16, "refractive_index_at_589_nm_by_polarisation": {"across c": 2.17, "along c": 2.12}, "birefringence_at_long_wavelengths": 0.041, "birefringence_at_589_nm": 0.047, "abbe_number": 12, "onset_of_direct_absorption_at_1_per_μm_eV": 3.36, "onset_above_band_gap_eV": 0.0, "onset_of_direct_absorption_at_10_per_μm_eV": 3.6, "direct_absorption_at_589_nm_per_μm": 0, "efficiency_of_an_ideal_solar_cell_0.5_μm_thick_by_direct_absorption_percent": 1.9}, "structure": {"cell": {"a": 8.704, "c": 19.819}, "sites": [["Rb", "6c", 0, 0, 0.249], ["Ho", "3a", 0, 0, 0], ["Ga", "3b", 0, 0, 0.5], ["I", "18f", 0.0194, 0.4271, 0.752]], "relaxed_in": "r²SCAN+rVV10", "starting_structure": "a calculated one from the Alexandria database"}, "ground_state": {"method": "r²SCAN+rVV10", "program": "our DFT code", "energy_above_hull_meV_per_atom": 57, "magnetic_order_without_4f_moments": "none"}, "notes_on_the_results": {"notes": ["Every transition is moved up by 0.46 eV, which makes the least direct gap 3.35 eV, as in HSE06. That is also its band gap.", "The transition across r²SCAN+rVV10's least direct gap, at the zone-boundary point k = (0.5, 0, 0.5), is allowed: its Kane energy 2|p|²/m is 1.43 eV, as a mean over polarisations (0.97 across c and 2.4 along c).", "The polarisations' onsets lie close together: their spread, from where one reaches 1 per μm to where all do, is 0.02 eV.", "Up to 10 eV, the mean ε₂, smoothed by 0.1 eV, has peaks of 2.8 at 3.9 eV, 6.9 at 4.7 eV and 5.1 at 7.8 eV.", "Spin–orbit coupling, which is left out, narrows the least direct gap by an estimated 0.12 eV, and may move the onsets by as much.", "The remaining notes are on the crystal's structure and ground state.", "The crystal's relaxation moved far from the starting structure.", "The crystal's relaxation began in space group R3 with 10 atoms in the primitive cell, and ended within 0.03 Å of the higher symmetry of space group R-3.", "The ground state's band edges weren't searched for again with spin–orbit coupling, so its gap with that may be too wide."]}, "run_times": {"this_property": ["Our DFT code, HSE06 single point with band energies (10 atoms, 3×3×3 k-mesh, bands at 6 k-points): 3.0 min on 16 vCPUs (Intel Xeon).", "Our DFT code, r²SCAN+rVV10 single point with independent-particle optics (10 atoms, 50 k-points, 149 bands, k·p interpolation between the k-points): 41 s on 4 vCPUs (AMD EPYC).", "Our DFT code, r²SCAN+rVV10 single point with independent-particle optics (10 atoms, 50 k-points, 1 k-point for the optics, 33 empty bands): 31 s on 4 vCPUs (AMD EPYC).", "Together these used 52 vCPU-minutes."]}}